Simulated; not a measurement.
{"formula": "ThCo5", "space_group": "P6/mmm", "property": "plasma frequency and Fermi velocity", "method": {"name": "r²SCAN", "program": "The DFT code and BoltzTraP2 26.3.1", "known_error": "In our tests on 28 metals, its plasma frequencies missed the measured ones by 13% in the median and were mostly too high, most of all in the magnets Fe and FeSn, at 1.7 and 2.6 times the measured."}, "notes": ["BoltzTraP2 interpolated the bands from 480 irreducible k-points. The sums over the Fermi surface are at 300 K, without spin–orbit coupling. The plasma frequency is Drude's, unscreened. All electrons are taken to have one mean free path λ, which isn't calculated. Correlations that make electrons heavier are left out.", "These are the figures of the magnetic order that is given, and can change much with that order.", "The remaining notes are on the crystal's structure and ground state.", "A real form can lie above another if it is made at high pressure or temperature. DFT can also misrank two forms, as r²SCAN puts rutile above anatase, and hcp Co above bcc.", "r²SCAN puts the magnetic metals Cr, Fe and Co too low in energy beside many of their compounds, so one that has been made can seem unstable, most of all where that element is among its competing phases.", "r²SCAN can give a metal moments that are too large, or that the real one lacks, and can choose the wrong order."], "caution": "The crystal's structure or ground state is in some doubt; see the notes after the results.", "values": {"plasma_frequency_eV": 3.38, "rms_fermi_velocity_1e5_m_per_s": 2.75, "resistivity_times_mean_free_path_1e-16_ohm_m2": 15.3, "lowest_plasma_frequency_eV": 3.08, "highest_plasma_frequency_eV": 3.89, "resistivity_times_mean_free_path_along_best_axis_1e-16_ohm_m2": 12.3, "resistivity_times_mean_free_path_along_worst_axis_1e-16_ohm_m2": 17.4, "spin_polarisation_of_current_percent": 44}, "structure": {"cell": {"a": 4.953, "c": 3.992}, "sites": [["Th", "1a", 0, 0, 0], ["Co", "2c", "1/3", "2/3", 0], ["Co", "3g", 0.5, 0, 0.5]], "relaxed_in": "r²SCAN", "starting_structure": "a measured one from the Crystallography Open Database"}, "ground_state": {"method": "r²SCAN", "program": "dft", "energy_above_hull_meV_per_atom": 39, "magnetic_order": "ferromagnetic"}, "notes_on_the_results": {"notes": ["The plasma frequency is 3.08 eV in the ab plane and 3.89 along c, with a root mean square of 3.38.", "The resistivity times λ is 17.4 × 10⁻¹⁶ Ω m² in the ab plane and 12.3 along c, with a harmonic mean of 15.3.", "The mean plasma frequency is 2.87 eV for the majority spin and 1.78 eV for the minority spin, which add in squares. In these sums the two spins have 0.13 and 0.68 states per eV and atom, with root-mean-square velocities of 5.79 and 1.59 × 10⁵ m/s. With one relaxation time, the current's spin polarisation is 44%, in favour of the majority spin.", "The remaining notes are on the crystal's structure and ground state.", "Another structure of this formula, one built by analogy with a form of LaCo₅, in space group Imma, lies 20 meV per atom below the crystal."]}, "run_times": {"this_property": ["r²SCAN single point with band energies (6 atoms, 1,300 k-points, bands at 98 k-points, spin-polarised): 63 s on 4 vCPUs (Intel Xeon).", "r²SCAN single point with band energies, 4 runs (6 atoms, 1,300 k-points, spin-polarised): from 12 s (bands at 189 k-points) to 17 s (bands at 320 k-points) on 16 vCPUs (AMD EPYC), summing to 61 s.", "BoltzTraP2, band interpolation and Boltzmann transport, 3 runs (6 atoms, 18 bands): from 14 s (189 irreducible k-points) to 19 s (480 irreducible k-points) on 4 vCPUs (AMD EPYC), summing to 48 s.", "Together these used 24 vCPU-minutes."]}}